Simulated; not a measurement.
{"formula": "Bi5Nb3O15", "space_group": "Pnc2", "property": "lattice thermal conductivity", "of": {"temperature_K": 300}, "method": {"name": "harmonic phonons by finite displacements in r²SCAN+rVV10", "program": "Our DFT code for the forces and phonopy 4.13 for the interpolation, with our own scripts for the force constants and sums", "known_error": "In our tests of r²SCAN, 11 of 136 crystals with a measured structure had an imaginary mode, and in 7 crystals whose lowest mode was at 20i to 73i cm⁻¹, VASP's lay within 9 cm⁻¹ of it."}, "notes": ["The vibrations are calculated without spin–orbit coupling, which can shift them with such heavy atoms.", "The remaining notes are on the crystal's structure and ground state.", "The gap in r²SCAN+rVV10 is typically 20 to 30% too narrow, by our tests."], "caution": "Some of these results are doubtful; see the notes after them.", "structure": {"cell": {"a": 21.428, "b": 5.459, "c": 5.53}, "sites": [["Bi", "2a", 0, 0, 0], ["Bi", "4c", 0.257, 0.0097, 0.0581], ["Bi", "4c", 0.3765, 0.5206, 0.0155], ["Nb", "2b", 0.5, 0, 0.0751], ["Nb", "4c", 0.1093, 0.0004, 0.5808], ["O", "2a", 0, 0, 0.6177], ["O", "4c", 0.0904, 0.771, 0.8681], ["O", "4c", 0.0885, 0.2445, 0.853], ["O", "4c", 0.1919, 0.0082, 0.5864], ["O", "4c", 0.3063, 0.7496, 0.3251], ["O", "4c", 0.3084, 0.2444, 0.3134], ["O", "4c", 0.4117, 0.5922, 0.6356], ["O", "4c", 0.4804, 0.2458, 0.3635]], "relaxed_in": "r²SCAN+rVV10", "starting_structure": "a calculated one from the Materials Project"}, "values": {"conductivity_W_per_m_K": null}, "ground_state": {"method": "r²SCAN+rVV10", "program": "our DFT code", "energy_above_hull_meV_per_atom": 14, "magnetic_order": "none"}, "notes_on_the_results": {"notes": ["No conductivity was calculated, since the Boltzmann equation needs every phonon to be real.", "There are imaginary modes at 6 of the 8 wavevectors that were calculated. The lowest calculated mode is 133i cm⁻¹ at Γ. It has 84% of its kinetic energy on O and 16% on Bi. O moves furthest. So the crystal would distort at 0 K, unless zero-point motion prevents it. Heat can make such a structure stable, which harmonic phonons can't show."]}, "run_times": {"this_property": ["Our DFT code, r²SCAN+rVV10 single point, 319 runs: from 41 s (46 atoms, 64 k-points) to 4.1 min (92 atoms, 32 k-points) on 16 vCPUs, summing to 13 h.", "Our DFT code, r²SCAN DFPT permittivity and Born charges with their ground state (46 atoms, 24 k-points, further k-points of its own for the field's response): 6.2 min on 4 vCPUs (Intel Xeon 6975P-C).", "phonopy, phonon spectrum and thermal properties from given force constants (46 atoms): 12 s on 4 vCPUs (AMD EPYC).", "phonopy, phonon density of states from given force constants (46 atoms): 4 s on 4 vCPUs (AMD EPYC).", "Together these used 209 vCPU-hours."]}}